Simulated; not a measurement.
{"formula": "CsMg4Mn6O15", "space_group": "Im-3m", "property": "Bader charges", "method": {"name": "r²SCAN+U (U = 1.7 eV on Mn), with Bader's analysis of the density", "program": "our DFT code", "known_error": "In our tests on over 100 crystals, our DFT code's and VASP's mean charges of an element differed by 0.01 e in the median, and by about 0.3 e at most, in perchlorates, where our DFT code's match a calculation with all the electrons."}, "notes": ["Sites are numbered by element in the order of the structure's list, and are given only where an element's atoms differ by 0.05 e or more.", "A Bader charge is not an oxidation state: in a salt it's usually smaller, and in an alloy it also counts how the atoms share the space.", "Our own script averages the atoms' charges, and gives any maximum of the density on a bond between two like atoms of a non-metal or metalloid to those atoms.", "Electrons between the atoms, as in an electride, count as an atom's unless the density has a maximum there.", "The remaining notes are on the crystal's structure and ground state.", "r²SCAN+U can choose the wrong magnetic order, or give one to a crystal that really has none."], "caution": "The crystal's structure or ground state is in some doubt; see the notes after the results.", "structure": {"cell": {"a": 8.319}, "sites": [["Cs", "2a", 0, 0, 0], ["Mg", "8c", 0.25, 0.25, 0.25], ["Mn", "12d", 0.25, 0, 0.5], ["O", "6b", 0, 0.5, 0.5], ["O", "24h", 0, 0.2707, 0.2707]], "relaxed_in": "r²SCAN+U (U = 1.7 eV on Mn)", "starting_structure": "a calculated one from the Materials Cloud three-dimensional crystals database, as copied in the data set Massive Atomic Diversity"}, "values": {"mean_charges_e": {"Cs": 0.88, "Mg": 1.76, "Mn": 1.89, "O": -1.28}, "charges_of_unlike_sites_e": {"O1": -1.17, "O2": -1.31}, "mean_basin_volumes_Å3": {"Cs": 30.4, "Mg": 4.6, "Mn": 7.1, "O": 13.1}}, "ground_state": {"method": "r²SCAN+U", "program": "our DFT code", "energy_above_hull_meV_per_atom": 0, "magnetic_order": "ferromagnetic"}, "notes_on_the_results": {"notes": ["The remaining notes are on the crystal's structure and ground state.", "The crystal comes out as a metal with its U, which suits insulators: a U favours moments, and an order of charges or orbitals that would open a gap can be missed."]}, "run_times": {"this_property": ["Our DFT code, r²SCAN+U single point with Bader charges (26 atoms, 6×6×6 k-mesh, spin-polarised): 22 s on 16 vCPUs (AMD EPYC)."]}}